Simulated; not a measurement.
{"formula": "SrTa4O11", "space_group": "P6_322", "property": "piezoelectric response", "method": {"name": "r²SCAN, from the Berry phases and stresses of strained cells, the Born charges and the vibrations at Γ, at 0 K", "program": "dft", "known_error": "In our tests of r²SCAN on three crystals like wurtzite, d₃₃ was 2 to 20% from the measured one, and a soft crystal's coefficients, or those whose electrons' and atoms' parts largely cancel, can be much further off."}, "notes": ["The coefficients are the independent ones of one domain, in Voigt's notation, with x along a and y in the plane of a and b. e is for a held strain, and d for a free crystal.", "The values leave out spin–orbit coupling.", "The remaining notes are on the crystal's structure and ground state.", "In a wide-gap oxide of Ti, V, Nb, Ta, Mo or W, the gap in r²SCAN is typically 0 to 15% below the measured edge of absorption, by our tests.", "With spin–orbit coupling a gap in r²SCAN is usually too narrow, so it needn't be nearer the real one than the gap without."], "values": {"largest_longitudinal_e_C_per_m2": null, "largest_longitudinal_d_pC_per_N": null, "largest_shear_d_pC_per_N": null, "size_of_hydrostatic_d_pC_per_N": null, "largest_longitudinal_g_mV_m_per_N": null, "largest_thickness_coupling_k2_percent": null, "largest_shear_thickness_coupling_k2_percent": null, "largest_clamped_film_e31f_C_per_m2": null, "largest_harvesting_figure_GPa": null, "e_C_per_m2": null, "d_pC_per_N": null}, "structure": {"cell": {"a": 6.263, "c": 12.356}, "sites": [["Sr", "2c", "1/3", "2/3", 0.25], ["Ta", "2d", "1/3", "2/3", 0.75], ["Ta", "6g", 0.6433, 0, 0], ["O", "4f", "1/3", "2/3", 0.0342], ["O", "6g", 0.2448, 0, 0], ["O", "12i", 0.0624, 0.4343, 0.6542]], "relaxed_in": "r²SCAN", "starting_structure": "a measured one from the Crystallography Open Database"}, "ground_state": {"method": "r²SCAN", "program": "dft", "energy_above_hull_meV_per_atom": 0, "magnetic_order": "none"}, "notes_on_the_results": {"notes": ["No reliable coefficients were found. With the atoms free, the lowest eigenvalue of the elastic constants, which counts a shear's constant twice, is −2.6 GPa. That rests on soft vibrations, a small error in which would change it greatly, so the calculation can't tell whether the crystal is mechanically stable. The lowest eigenvalue belongs to the strain ε₆, with x along a and y in the plane of a and b. What the strained cells gave in r²SCAN follows. Those numbers are for a cell that is held in this shape, and don't count as results. Elastic constants, with the atoms free and no field: C₁₁ = 207, C₁₂ = 210, C₁₃ = 117, C₃₃ = 401 and C₄₄ = 96.6 GPa. Piezoelectric stress coefficient, with x along a and y in the plane of a and b: e₁₄ = −0.29 C/m²."]}, "run_times": {"this_property": ["r²SCAN DFPT Γ-point phonons, permittivity and Born charges with their ground state (32 atoms, 32 k-points, 32-point k-mesh for the field's response in a reduced basis): 16 min on 16 vCPUs (Intel Xeon).", "r²SCAN single point with Berry-phase polarisation, 5 runs (32 atoms, 32 k-points): 59 to 92 s each on 4 vCPUs (AMD EPYC), summing to 6.0 min.", "Together these used 4.5 vCPU-hours."]}}